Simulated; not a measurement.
{"formula": "ZrIrSn", "space_group": "P-62c", "property": "relaxed structure and ground state", "method": {"name": "LAK", "program": "VASP 6.6.1", "in_general": "The crystal is relaxed with density functional theory in VASP, a plane-wave PAW code, using LAK, a meta-GGA functional, with spin. DFT starts from a learned potential's guess (PET-MAD or PET-OMat) where that lies near the starting structure, and from the starting structure too where the guess goes far. A few collinear magnetic orders are tried wherever a moment survives, and the relaxation keeps the starting symmetry unless such an order lowers it. All this is at 0 K, for perfectly ordered crystals, without zero-point energy, spin–orbit coupling, a Hubbard U or long-range dispersion forces. VASP gives the energies, forces and stresses, and our own optimiser moves the atoms and the cell, with the stress corrected for the finite cutoff."}, "caution": "Some of these results are doubtful; see the notes after them.", "values": {"volume_Å3_per_atom": 19.83, "density_g_per_cm3": 11.22, "formation_energy_eV_per_atom": -0.797, "band_gap_eV": 0.0, "magnetic_order": "none"}, "structure": {"cell": {"a": 7.411, "c": 7.505}, "sites": [["Zr", "6h", 0.0173, 0.4037, 0.25], ["Ir", "2b", 0, 0, 0.25], ["Ir", "4f", "1/3", "2/3", 0.5381], ["Sn", "6g", 0.7308, 0, 0]], "relaxed_in": "LAK", "starting_structure": "a calculated one from the Materials Project", "before_relaxation": {"space_group": "P-62c", "cell": {"a": 7.352, "c": 7.406}, "sites": [["Zr", "6h", 0.0189, 0.4045, 0.25], ["Ir", "2b", 0, 0, 0.25], ["Ir", "4f", "1/3", "2/3", 0.5385], ["Sn", "6g", 0.7296, 0, 0]]}}, "notes_on_the_results": {"notes": ["Relaxed ZrIrSn: space group P-62c, 18 atoms in the primitive cell, 19.83 Å³ per atom, 11.22 g/cm³", "Neighbours: Zr has 5 Ir (2 at 2.86, 1 at 2.93 and 2 at 3.06 Å), 6 Sn (2 at 3.12, 2 at 3.14 and 2 at 3.26 Å) and 4 Zr at 3.76 Å. Ir1 has 6 Sn at 2.74 Å and 3 Zr at 2.93 Å. Ir2 has 3 Sn at 2.75 Å, 6 Zr (3 at 2.86 and 3 at 3.06 Å) and 1 Ir at 3.18 Å. Sn has 4 Ir (2 at 2.74 and 2 at 2.75 Å) and 6 Zr (2 at 3.12, 2 at 3.14 and 2 at 3.26 Å). The shortest Sn–Sn distance is 3.46 Å.", "Formation energy: −0.797 eV per atom, from hcp Zr (space group P6_3/mmc), fcc Ir (space group Fm-3m) and grey Sn (space group Fd-3m).", "Magnetism: no moments. No lower state came from starting with parallel spins.", "Band gap (LAK): none, so it is a metal. The density of states at the Fermi level, averaged over about 0.1 eV, is 0.45 per eV per atom.", "With the PAW file Sn_sv_GW, LAK's forces can be rough on this run's grid, so the atoms' positions and the cell may be slightly off."], "on_the_method": {"caveats": ["With the PAW file Sn_sv_GW, LAK's forces can be rough on this run's grid, so the atoms' positions and the cell may be slightly off."]}}, "run_times": {"this_calculation": ["The learned potential PET-MAD, first guess at the structure, which DFT may not use (18 atoms): 11 s on 4 vCPUs (AMD EPYC).", "VASP, LAK single point, 2 runs (18 atoms, light settings): 12 min (3×3×3 k-mesh, spin-polarised) and 15 min (5×5×5 k-mesh) on 4 vCPUs.", "VASP, LAK single point, 2 runs (18 atoms): 9.5 min (5×5×5 k-mesh, spin-polarised, light settings) and 13 min (162 k-points) on 16 vCPUs (AMD EPYC).", "The learned potential PET-OMat, finite-difference Hessian to precondition DFT's relaxation (18 atoms): 14 s on 4 vCPUs (AMD EPYC).", "VASP, LAK relaxation (18 atoms, 4×4×4 k-mesh, 4 steps): 12 min on 16 vCPUs (AMD EPYC).", "VASP, LAK single point with band energies (18 atoms, 162 k-points, bands at 56 k-points): 24 min on 16 vCPUs (AMD EPYC).", "Together these used 17 vCPU-hours."]}}